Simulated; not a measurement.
{"formula": "CaWO4", "space_group": "I4_1/a", "property": "the elastic constants, and the bulk, shear and Young's moduli", "method": {"name": "small strains, starting from the crystal as relaxed in revTPSS", "program": "VASP 6.6.1", "run_in": "revTPSS", "as_run": ["VASP strained the relaxed crystal, in revTPSS."], "in_general": "The cell is strained slightly along each independent direction, its atoms are relaxed, and the elastic constants are read from the stresses, in the ground state's own method and magnetic order. The moduli are Hill's means for a dense polycrystal at 0 K. They say how a perfect crystal gives at first, and nothing of when it yields or breaks. Our DFT code, VASP or ABINIT gives the forces and stresses, and our own scripts fit the constants to them. Outside our DFT code they also relax the atoms, and they correct VASP's stress for its cutoff."}, "notes": ["VASP strained the relaxed crystal, in revTPSS."], "values": {"bulk_modulus_in_GPa": 78, "shear_modulus_in_GPa": 33, "Young's_modulus_in_GPa": 86}, "structure": {"origin_choice": 2, "cell": {"a": 5.257, "c": 11.341}, "sites": [["Ca", "4a", 0, 0.25, 0.125], ["W", "4b", 0, 0.25, 0.625], ["O", "16f", 0.1543, 0.0082, 0.7117]], "relaxed_in": "revTPSS", "starting_structure": "a measured one from the Crystallography Open Database"}, "notes_on_the_results": {"notes": ["Elastic constants in GPa (atoms relaxed under strains of about 1%, x along a and y in the plane of a and b): C₁₁ = 139, C₁₂ = 64.1, C₁₃ = 42.9, C₃₃ = 125, C₄₄ = 29.7, C₆₆ = 35.3, C₁₆ = −20.8.", "A polycrystal, by Hill's mean: bulk modulus 77.7 GPa, shear modulus 32.6 GPa, Young's modulus 85.7 GPa, Poisson's ratio 0.32."]}, "run_times": {"this_calculation": ["The learned potential PET-OMat, finite-difference Hessian to precondition DFT's relaxation, 5 runs (12 atoms): 8 to 12 s each on 4 vCPUs (Intel Xeon), summing to 50 s.", "VASP, revTPSS relaxation in a fixed cell for the elastic constants, 5 runs (12 atoms, 128 k-points): from 1.7 min (3 steps) to 7.5 min (5 steps) on 16 vCPUs, summing to 24 min.", "Together these used 6.5 vCPU-hours."]}}